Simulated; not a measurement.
{"formula": "Al2GeSe4", "space_group": "Cccm", "property": "refractive index and optical absorption", "method": {"name": "r²SCAN by independent particles, moved to HSE06's gap, without excitons, local fields, phonons or spin–orbit coupling", "program": "dft", "known_error": "In our tests on 54 crystals with direct gaps over 1.2 eV, it missed the refractive index measured below the gap by 3% on average, while Abbe numbers were about a quarter too high, and absorption near the edge was often only half the measured."}, "notes": ["The onsets share the error of HSE06's gap. In our tests on 150 semiconductors to which it gave 1 to 4 eV, HSE06 missed the measured gap by 0.3 eV on average, and was up to about 1 eV too narrow in ionic ones.", "Coordinates of k are in the reciprocal axes of the conventional cell.", "The remaining notes are on the crystal's structure and ground state.", "The gap in r²SCAN is typically 20 to 30% too narrow, by our tests."], "structure": {"cell": {"a": 6.233, "b": 10.44, "c": 10.396}, "sites": [["Al", "8l", 0.0016, 0.2633, 0], ["Ge", "4a", 0, 0, 0.25], ["Se", "8k", 0.25, 0.25, 0.1757], ["Se", "8l", 0.2282, 0.9239, 0]], "relaxed_in": "r²SCAN", "starting_structure": "a guess, made by putting other elements into another crystal's structure, and relaxing or resizing it with learned potentials"}, "values": {"refractive_index_at_long_wavelengths": 2.98, "electronic_permittivity": 8.9, "refractive_index_at_589_nm": 3.49, "refractive_index_at_589_nm_by_polarisation": {"along a": 3.22, "along b": 3.67, "along c": 3.57}, "birefringence_at_long_wavelengths": 0.19, "birefringence_at_589_nm": 0.451, "abbe_number": null, "onset_of_direct_absorption_at_1_per_μm_eV": 2.38, "onset_above_band_gap_eV": 0.22, "onset_of_direct_absorption_at_10_per_μm_eV": 2.59, "direct_absorption_at_589_nm_per_μm": 0, "efficiency_of_an_ideal_solar_cell_0.5_μm_thick_by_direct_absorption_percent": 13.7}, "ground_state": {"method": "r²SCAN", "program": "dft", "energy_above_hull_meV_per_atom": 119, "magnetic_order": "none"}, "notes_on_the_results": {"notes": ["Every transition is moved up by 0.43 eV, which makes the least direct gap 2.21 eV, as in HSE06. The band gap in HSE06 is 2.16 eV, and without phonons nothing is absorbed between the two.", "The transition across r²SCAN's least direct gap, at the zone-boundary point k = (0, 1, 0), is forbidden or nearly so: its Kane energy 2|p|²/m is under 0.01 eV. The first transition at that point whose mean Kane energy is 1 eV or more lies 0.78 eV higher.", "Some polarisation reaches 1 per μm at 2.36 eV, and at 2.50 eV all of them do, a spread of 0.15 eV. By axis, it is first reached at 2.50 eV along a, 2.38 eV along b and 2.36 eV along c.", "Up to 9 eV, the mean ε₂, smoothed, has peaks of 16 at 3.3 eV and 9.2 at 6.5 eV.", "The mean index rises by 0.8941 from 656 to 486 nm, for an Abbe number of 2.8, which doesn't count, since the crystal absorbs at or near those wavelengths.", "Sunlight (AM1.5G) offers 11.3 mA/cm² above the band gap of 2.16 eV, of which a film 500 nm thick on a mirror, with no reflection at its front, absorbs 8.0. With only the radiative loss of a perfect absorber with that gap, a film's efficiency would be 13.7%."]}, "run_times": {"this_property": ["HSE06 single point with band energies (14 atoms, 32 k-points, bands at 3 k-points): 26 s on 16 vCPUs (AMD EPYC).", "r²SCAN single point with independent-particle optics, 2 runs (14 atoms, 48 k-points): 23 s (1 k-point for the optics, 25 empty bands) and 7.4 min (63 empty bands) on 4 vCPUs (AMD EPYC).", "Together these used 38 vCPU-minutes."]}}